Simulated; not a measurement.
{"material": "BaPtSb", "space_group": "P-6m2 (187)", "method": "Plane-wave PAW DFT in our DFT code, on a perfect, fully ordered crystal, which may really be disordered, or stable only at another pressure or temperature. The main method, r²SCAN, relaxed it at 0 K within its space group, and searched its primitive cell for a lower electronic or magnetic state. Its Fermi surface is in r²SCAN, PBEsol, LAK (the meta-GGA of Lebeda, Aschebrock and Kümmel), HSE06 and r²SCAN with spin–orbit coupling, all from that structure and any moments, with no further search. Spin–orbit coupling is left out unless it's named. The interpolated bands were cut into sheets at a row of energies, for a thermal mean at 295 K, and Chambers's formula was summed over the electrons' semiclassical orbits on them, without magnetic breakdown. Except in any section on phonons, the scattering isn't calculated. Every state is assumed to have either the same mean free path λ or the same relaxation time, whose size then cancels from the weak-field Hall coefficient.", "definitions": "The Hall tensor R is that of E = (R B) × J, and is negative for electrons. Its mean is a third of its trace. The Hall density is 1/|eR|, from that mean, and counts the carriers only for a single round pocket. ρλ is the resistivity times an equal path, and its mean is that of the mean conductivity. The Hall mobility is the size of the mean R over the mean resistivity, so in an anisotropic metal it mixes directions. It's left out where the anisotropy is extreme, or puts it above the mobility for every choice of axes. The ballistic conductance is per area of the named plane. x lies along a, y in the plane of a and b, and z at right angles to both.", "tests": "Our tests, as shares of a Hall tensor's largest component (or of 0.5e-10 m³/C, if that is more), for assumed scattering: in the main method, finer meshes and sheets moved about 4,000 metals' tensors at 0 K by a median 0.3%, about one in 100 by over 10%, and the worst by 56%. Our own sum over the triangles stands in for the orbits where the usual sheets failed, where ρλ differs over tenfold between directions, or where the tensors at 0 and 295 K lie very far apart. In PBEsol, VASP with BoltzTraP2 repeated 131 cells of up to 8 atoms within a median 2.5% for equal paths and 5% for equal times, though a tenth were over about 20% off, and the worst 73%. The finer settings moved the mean transverse magnetoresistance at 100 T nm by a median 0.3% of itself and up to 20%, where it's over 0.001%. HSE06's k-mesh is twice as coarse as the others', and neither it nor the phonons' meshes were tested.", "lab_check": "Our Hall coefficients missed their lab check, which was fixed beforehand for equal paths. In 15 nonmagnetic compounds at room temperature, two of them silicides and none an aluminide, the main method's differed from the measured ones by a median 59%, with one sign wrong, and 5 of 14 elements' signs were wrong too. For equal times the compounds' differed by 57%, with no sign wrong. With the phonons' own scattering they differed by 39%, with no sign wrong, in the 14 that gave a value. Most of the measurements are of films or were read off figures, and three doubtful ones were left out. Other studies of three of our worst misses, which we looked for only afterwards, differ from those used by up to tenfold and lie nearer to ours, so these figures may overstate our errors up to twofold.", "doubts": ["Dispersion may matter to its structure, and was left out, so any weakly bound layers or chains may lie too far apart.", "Some of these results are doubtful; see the notes after them."], "with_the_phonons'_scattering": {"method": "The linearised Boltzmann equation was solved at 295 K, at each functional's own 0 K lattice and without spin–orbit coupling, with harmonic phonons and their couplings from density-functional perturbation theory. It leaves out thermal expansion, anharmonicity, defects and all other scattering. The mean free path is ρλ over the resistivity, averaged over three axes.", "by_method": {"r²SCAN": {"Hall_coefficient_1e-10_m3_C": {"field along a": 3.93, "field along c": 6.26, "mean": 4.71}, "resistivity_uohm_cm": {"along a": 29.9, "along c": 353.0, "mean": 43.0}, "mean_free_path_nm": 3.61, "Hall_mobility_cm2_V_s": 11.0, "cell_lengths_A": [4.571, 4.571, 4.948]}, "PBEsol": {"Hall_coefficient_1e-10_m3_C": {"field along a": 3.26, "field along c": 5.95, "mean": 4.15}, "resistivity_uohm_cm": {"along a": 38.3, "along c": 387.0, "mean": 54.7}, "mean_free_path_nm": 2.69, "Hall_mobility_cm2_V_s": 7.6, "cell_lengths_A": [4.542, 4.542, 4.832]}, "RPBE": {"Hall_coefficient_1e-10_m3_C": {"field along a": 4.02, "field along c": 6.11, "mean": 4.72}, "resistivity_uohm_cm": {"along a": 37.4, "along c": 383.0, "mean": 53.5}, "mean_free_path_nm": 2.99, "Hall_mobility_cm2_V_s": 8.8, "cell_lengths_A": [4.645, 4.645, 5.018]}}, "the_resistivity's_lab_check": "This method missed its lab check. At room temperature the main method differed from the measured phonon-limited resistivities of 10 compounds by a factor of 1.6 on average (7 too low). Studies of one compound can differ by 70%. It differed from 16 less certain values, most of which include defects' resistance, by a factor of 1.9 on average (15 too low)."}, "Hall_coefficient_at_295_K_for_assumed_scattering_1e-10_m3_C": {"r²SCAN": {"equal_mean_free_paths": {"field along a": 7.32, "field along c": 5.65, "mean": 6.76}, "equal_relaxation_times": {"field along a": 3.59, "field along c": 6.78, "mean": 4.65}}, "PBEsol": {"equal_mean_free_paths": {"field along a": 7.07, "field along c": 5.45, "mean": 6.53}, "equal_relaxation_times": {"field along a": 3.57, "field along c": 6.82, "mean": 4.65}}, "LAK": {"equal_mean_free_paths": {"field along a": 7.21, "field along c": 5.64, "mean": 6.69}, "equal_relaxation_times": {"field along a": 3.51, "field along c": 6.93, "mean": 4.65}}, "HSE06": {"equal_mean_free_paths": {"field along a": 7.56, "field along c": 5.76, "mean": 6.96}, "equal_relaxation_times": {"field along a": 3.62, "field along c": 6.47, "mean": 4.57}}, "r²SCAN with spin–orbit coupling": {"equal_mean_free_paths": {"field along a": 7.21, "field along c": 5.35, "mean": 6.59}, "equal_relaxation_times": {"field along a": 3.43, "field along c": 6.67, "mean": 4.51}}}, "its_mean_for_equal_paths": {"sign": "All 5 methods with a value have it positive, though they share that assumption.", "range_across_methods_1e-10_m3_C": 0.43, "as_percent_of_their_mean_size": 6.4}, "from_that_mean": {"r²SCAN": {"sign": "as of holes", "Hall_density_1e22_per_cm3": 0.923, "Hall_density_per_atom": 0.276, "Hall_mobility_for_each_nm_of_path_cm2_V_s": 3.71}, "PBEsol": {"sign": "as of holes", "Hall_density_1e22_per_cm3": 0.955, "Hall_density_per_atom": 0.285, "Hall_mobility_for_each_nm_of_path_cm2_V_s": 3.64}, "LAK": {"sign": "as of holes", "Hall_density_1e22_per_cm3": 0.933, "Hall_density_per_atom": 0.278, "Hall_mobility_for_each_nm_of_path_cm2_V_s": 3.67}, "HSE06": {"sign": "as of holes", "Hall_density_1e22_per_cm3": 0.897, "Hall_density_per_atom": 0.268, "Hall_mobility_for_each_nm_of_path_cm2_V_s": 3.72}, "r²SCAN with spin–orbit coupling": {"sign": "as of holes", "Hall_density_1e22_per_cm3": 0.947, "Hall_density_per_atom": 0.283, "Hall_mobility_for_each_nm_of_path_cm2_V_s": 3.68}}, "by_band_in_r²SCAN_for_equal_paths": {"about": "The bands near the Fermi level, upwards in energy, but for those with next to no part. Two that a screw axis sticks together on a face of the zone count as one.", "bands": [{"percent_of_the_conductivity": 22.2, "part_of_the_mean_Hall_coefficient_1e-10_m3_C": 0.747}, {"percent_of_the_conductivity": 77.8, "part_of_the_mean_Hall_coefficient_1e-10_m3_C": 6.01}]}, "magnetoresistance": {"about": "The rise of the resistivity in a field, in % and to no finer than 0.001, for equal paths. It depends only on the field times the path. A mean is over fields and currents along x, y and z. These values have no lab check.", "transverse_mean": {"r²SCAN": {"100 T nm": 0.15, "1000 T nm": 8.9}, "PBEsol": {"100 T nm": 0.17, "1000 T nm": 9.2}, "LAK": {"100 T nm": 0.15, "1000 T nm": 8.8}, "HSE06": {"100 T nm": 0.14, "1000 T nm": 9.5}, "r²SCAN with spin–orbit coupling": {"100 T nm": 0.24, "1000 T nm": 9.6}}, "longitudinal_mean": {"r²SCAN": {"100 T nm": 0.057, "1000 T nm": 1.8}, "PBEsol": {"100 T nm": 0.068, "1000 T nm": 2.2}, "LAK": {"100 T nm": 0.053, "1000 T nm": 1.7}, "HSE06": {"100 T nm": 0.052, "1000 T nm": 1.6}, "r²SCAN with spin–orbit coupling": {"100 T nm": 0.064, "1000 T nm": 1.9}}, "in_r²SCAN_at_100_T_nm": {"field along x": {"current along x": 0.023, "current along y": 0.028, "current along z": 0.23}, "field along y": {"current along x": 0.029, "current along y": 0.023, "current along z": 0.23}, "field along z": {"current along x": 0.19, "current along y": 0.19, "current along z": 0.12}}}, "Fermi_surface": {"r²SCAN": {"rho_lambda_1e-16_ohm_m2": {"along a": 13.4, "along c": 66.6, "mean": 18.2}, "mean_speed_1e5_m_s": 6.84, "ballistic_conductance_1e15_S_m2": {"(0001)": 0.157, "(10-10)": 0.486, "(11-20)": 0.5, "(10-11)": 0.405}}, "PBEsol": {"rho_lambda_1e-16_ohm_m2": {"along a": 13.3, "along c": 61.0, "mean": 17.9}, "mean_speed_1e5_m_s": 6.3, "ballistic_conductance_1e15_S_m2": {"(0001)": 0.17, "(10-10)": 0.491, "(11-20)": 0.505, "(10-11)": 0.413}}, "LAK": {"rho_lambda_1e-16_ohm_m2": {"along a": 13.4, "along c": 64.5, "mean": 18.2}, "mean_speed_1e5_m_s": 6.91, "ballistic_conductance_1e15_S_m2": {"(0001)": 0.16, "(10-10)": 0.485, "(11-20)": 0.499, "(10-11)": 0.406}}, "HSE06": {"rho_lambda_1e-16_ohm_m2": {"along a": 13.6, "along c": 72.1, "mean": 18.7}, "mean_speed_1e5_m_s": 8.04, "ballistic_conductance_1e15_S_m2": {"(0001)": 0.146, "(10-10)": 0.477, "(11-20)": 0.489, "(10-11)": 0.395}}, "r²SCAN with spin–orbit coupling": {"rho_lambda_1e-16_ohm_m2": {"along a": 13.1, "along c": 65.6, "mean": 17.9}, "mean_speed_1e5_m_s": 6.62, "ballistic_conductance_1e15_S_m2": {"(0001)": 0.159, "(10-10)": 0.493, "(11-20)": 0.509, "(10-11)": 0.412}}}, "at_0_K": {"Hall_coefficient_1e-10_m3_C": {"r²SCAN": {"equal_mean_free_paths": {"field along a": 7.31, "field along c": 5.77, "mean": 6.8}, "equal_relaxation_times": {"field along a": 3.58, "field along c": 6.75, "mean": 4.64}}}, "largest_change_of_a_component_with_finer_meshes_and_sheets_in_r²SCAN": {"equal_mean_free_paths": {"1e-10_m3_C": 0.009, "percent_of_the_largest_component": 0.1}, "equal_relaxation_times": {"1e-10_m3_C": 0.01, "percent_of_the_largest_component": 0.1}}}, "copper_calculated_likewise": {"Hall_coefficient_at_295_K_1e-10_m3_C": {"with_the_phonons'_scattering": {"r²SCAN": -0.399, "PBEsol": -0.389, "RPBE": -0.477}, "equal_mean_free_paths": {"r²SCAN": -0.357, "PBEsol": -0.358, "LAK": -0.35, "HSE06": -0.375}, "equal_relaxation_times": {"r²SCAN": -0.452, "PBEsol": -0.453, "LAK": -0.444, "HSE06": -0.472}}, "transverse_magnetoresistance_at_100_T_nm_percent": {"r²SCAN": 0.027, "PBEsol": 0.027, "LAK": 0.027, "HSE06": 0.028}}, "structure_in_r²SCAN": {"conventional_cell": {"lengths_A": [4.5709, 4.5709, 4.9483], "angles_deg": [90.0, 90.0, 120.0]}, "primitive_vectors_A": [[4.5709, 0.0, 0.0], [-2.2855, 3.9586, 0.0], [0.0, 0.0, 4.9483]], "fractional_sites": [["Ba", 0.0, 0.0, 0.0], ["Pt", 0.3333, 0.6667, 0.5], ["Sb", 0.6667, 0.3333, 0.5]]}, "notes_on_the_results": {"doubts": ["In r²SCAN its ρλ differs 5-fold between directions, so a polycrystal's Hall coefficient can lie far from this mean."]}, "run_times": ["r²SCAN relaxation of the crystal, with a search for lower electronic states, in our DFT code (3 atoms): 75 s on 32 vCPUs (Intel Xeon).", "r²SCAN Fermi sheets at 295 K, with their orbits in a magnetic field, in our DFT code (3 atoms): 39 s on 16 vCPUs (Intel Xeon).", "r²SCAN Fermi sheets at 0 K, with their orbits in a magnetic field, in our DFT code, 2 runs (3 atoms): 14 to 20 s each on 16 vCPUs (AMD EPYC, Intel Xeon).", "PBEsol Fermi sheets at 295 K, with their orbits in a magnetic field, in our DFT code (3 atoms): 41 s on 16 vCPUs (Intel Xeon).", "LAK Fermi sheets at 295 K, with their orbits in a magnetic field, in our DFT code (3 atoms): 47 s on 16 vCPUs (Intel Xeon).", "HSE06 Fermi sheets at 295 K, with their orbits in a magnetic field, in our DFT code (3 atoms): 23 s on 16 vCPUs (AMD EPYC).", "r²SCAN with spin–orbit coupling Fermi sheets at 295 K, with their orbits in a magnetic field, in our DFT code (3 atoms): 97 s on 16 vCPUs (Intel Xeon).", "r²SCAN phonons and their Hall coefficient, in our DFT code (3 atoms): 643 s on 32 vCPUs (Intel Xeon).", "PBEsol relaxation of the crystal, with a search for lower electronic states, in our DFT code (3 atoms): 33 s on 32 vCPUs (AMD EPYC).", "PBEsol phonons and their Hall coefficient, in our DFT code (3 atoms): 195 s on 32 vCPUs (AMD EPYC).", "RPBE relaxation of the crystal, with a search for lower electronic states, in our DFT code (3 atoms): 29 s on 32 vCPUs (AMD EPYC).", "RPBE phonons and their Hall coefficient, in our DFT code (3 atoms): 292 s on 32 vCPUs (Intel Xeon)."]}